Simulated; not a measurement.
{"formula": "HfSi2", "space_group": "Cmcm", "property": "Raman spectrum", "method": {"name": "harmonic modes at Γ, from force constants by perturbation theory in r²SCAN", "program": "The DFT code, with our own scripts for the modes and their symmetries", "known_error": "In our tests on 8 metals, half of 23 measured Raman lines were met within 2.1%, but three were 13 to 15% off."}, "notes": ["Only a few kinds of bond are examined in naming a mode's motion, so it may also stretch others.", "The lines' areas aren't calculated.", "The k-points can move a metal's low modes far: in our tests a denser mesh raised one by half in one metal, and made a large imaginary one real in another.", "The values leave out spin–orbit coupling."], "caution": "Some of these results are doubtful; see the notes after them.", "values": {"lines_allowed_by_symmetry": 9, "strongest_line_cm-1": null, "strongest_line_percent_of_area": null, "strongest_line_efficiency_1e-9_per_cm_per_sr": null, "total_efficiency_1e-9_per_cm_per_sr": null, "lines": [{"frequency_cm-1": 111, "symmetry": "B3g", "kinetic_energy_and_motion": "Hf 97%"}, {"frequency_cm-1": 116, "symmetry": "B1g", "kinetic_energy_and_motion": "Hf 92%"}, {"frequency_cm-1": 154, "symmetry": "Ag", "kinetic_energy_and_motion": "Hf 100%"}, {"frequency_cm-1": 280, "symmetry": "B1g", "kinetic_energy_and_motion": "Si 99%; stretches Si–Si"}, {"frequency_cm-1": 292, "symmetry": "B3g", "kinetic_energy_and_motion": "Si 100%; stretches Si–Si"}, {"frequency_cm-1": 306, "symmetry": "Ag", "kinetic_energy_and_motion": "Si 100%"}, {"frequency_cm-1": 331, "symmetry": "B1g", "kinetic_energy_and_motion": "Si 92%"}, {"frequency_cm-1": 341, "symmetry": "Ag", "kinetic_energy_and_motion": "Si 100%; stretches Si–Si"}, {"frequency_cm-1": 455, "symmetry": "B3g", "kinetic_energy_and_motion": "Si 97%; stretches Si–Si"}], "optical_modes_by_where_symmetry_allows_them": {"Raman": "3Ag + 3B1g + 3B3g", "infrared": "2B1u + 2B2u + 2B3u"}}, "structure": {"cell": {"a": 3.655, "b": 14.587, "c": 3.642}, "sites": [["Hf", "4c", 0, 0.1058, 0.25], ["Si", "4c", 0, 0.4468, 0.25], ["Si", "4c", 0, 0.7498, 0.25]], "relaxed_in": "r²SCAN", "starting_structure": "a measured one from the Crystallography Open Database"}, "ground_state": {"method": "r²SCAN", "program": "dft", "energy_above_hull_meV_per_atom": 10, "magnetic_order": "none"}, "notes_on_the_results": {"notes": ["In r²SCAN the crystal has no gap, so any laser would be in resonance.", "A separate calculation of its harmonic spectrum, by frozen waves, found no imaginary mode at its own wavevectors."]}, "run_times": {"this_property": ["r²SCAN DFPT Γ-point phonons with their ground state (6 atoms, 896 k-points): 9.3 min on 16 vCPUs (AMD EPYC)."]}}